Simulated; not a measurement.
{"formula": "C15H14FNO4", "space_group": "Pc", "property": "refractive index and optical absorption", "method": {"name": "r²SCAN+rVV10 by independent particles, moved to HSE06's gap, without excitons, local fields, phonons or spin–orbit coupling", "program": "dft", "known_error": "In our tests on three crystals of molecules or rare-gas atoms the refractive index was 6 to 9% too high, partly because their relaxed cells are denser than the measured ones."}, "notes": ["Local fields, which are strong in a molecule or a molecular ion, would lower the index most along its bonds, and can halve the birefringence, though they hardly changed a carbonate's.", "The onsets rest on HSE06's gap, which is too narrow in such crystals, and leave out excitons, which lower a real edge and so take back much of that error, or reverse it. In our two tests, that gap lay 0.3 and 0.4 eV above the measured edge of absorption.", "The remaining notes are on the crystal's structure and ground state.", "In a crystal of molecules, the gap in r²SCAN+rVV10 was typically 35 to 45% narrower than by G₀W₀ in our tests."], "structure": {"cell": {"a": 13.035, "b": 5.81, "c": 8.44, "beta": 101.31}, "sites": [["C", "2a", 0, -0.0045, 0], ["C", "2a", 0.0191, 0.4192, 0.1547], ["C", "2a", 0.0852, 0.0389, 0.1234], ["C", "2a", 0.0951, 0.251, 0.201], ["C", "2a", 0.2696, 0.3583, 0.9865], ["C", "2a", 0.3791, 0.1251, 0.8657], ["C", "2a", 0.4781, 0.1224, 0.7964], ["C", "2a", 0.4954, 0.3159, 0.68], ["C", "2a", 0.5757, 0.2078, 0.9201], ["C", "2a", 0.5835, 0.418, 0.8133], ["C", "2a", 0.6743, 0.0726, 0.9179], ["C", "2a", 0.6906, 0.4055, 0.7723], ["C", "2a", 0.837, 0.1179, 0.8096], ["C", "2a", 0.9246, 0.1645, 0.9511], ["C", "2a", 0.9344, 0.3766, 0.0298], ["H", "2a", 0.0252, 0.4165, 0.7169], ["H", "2a", 0.1444, 0.0925, 0.6589], ["H", "2a", 0.1613, 0.2819, 0.2981], ["H", "2a", 0.1983, 0.2832, 0.917], ["H", "2a", 0.2602, 0.5417, 0.0044], ["H", "2a", 0.2912, 0.2689, 0.1017], ["H", "2a", 0.4289, 0.4274, 0.6389], ["H", "2a", 0.524, 0.2467, 0.5766], ["H", "2a", 0.5658, 0.231, 0.0439], ["H", "2a", 0.568, 0.4133, 0.358], ["H", "2a", 0.8298, 0.0662, 0.2838], ["H", "2a", 0.8508, 0.2056, 0.7013], ["H", "2a", 0.8751, 0.5079, -0.0054], ["H", "2a", 0.992, 0.17, 0.4397], ["O", "2a", 0.3328, 0.0458, 0.3932], ["O", "2a", 0.354, 0.3396, 0.8984], ["O", "2a", 0.6965, 0.1152, 0.4774], ["O", "2a", 0.7315, 0.4581, 0.1957], ["N", "2a", 0.7361, 0.1994, 0.8348], ["F", "2a", 0.4866, 0.0975, 0.2368]], "relaxed_in": "r²SCAN+rVV10", "starting_structure": "a measured one from the Crystallography Open Database"}, "values": {"refractive_index_at_long_wavelengths": 1.69, "electronic_permittivity": 2.87, "refractive_index_at_589_nm": 1.72, "refractive_index_at_589_nm_by_polarisation": {"at 20° from c": 1.63, "at 32° from a": 1.74, "along b": 1.79}, "birefringence_at_long_wavelengths": 0.148, "birefringence_at_589_nm": 0.162, "abbe_number": 34, "onset_of_direct_absorption_at_1_per_μm_eV": 5.2, "onset_above_band_gap_eV": 0.1, "onset_of_direct_absorption_at_10_per_μm_eV": 5.56, "direct_absorption_at_589_nm_per_μm": 0, "efficiency_of_an_ideal_solar_cell_0.5_μm_thick_by_direct_absorption_percent": 0.0}, "ground_state": {"method": "r²SCAN+rVV10", "program": "dft", "energy_above_hull_meV_per_atom": 246, "magnetic_order": "none"}, "notes_on_the_results": {"notes": ["Every transition is moved up by 0.87 eV, which makes the least direct gap 5.11 eV, as in HSE06. That is also its band gap.", "The transition across r²SCAN+rVV10's least direct gap, at Γ, is forbidden or nearly so: its Kane energy 2|p|²/m is under 0.01 eV. The first transition at that point whose mean Kane energy is 1 eV or more lies 0.42 eV higher.", "Some polarisation reaches 1 per μm at 5.18 eV, and at 5.36 eV all of them do, a spread of 0.17 eV. The first polarisation lies at 36° from c and the last along b, 90° apart.", "Up to 12 eV, the mean ε₂, smoothed by 0.1 eV, has peaks of 5.3 at 6.2 eV, 1.1 at 7.4 eV and 1.3 at 8.6 eV.", "The remaining notes are on the crystal's structure and ground state.", "Its volume ends 9% smaller than in the measured structure from which it began. The calculation leaves out thermal and zero-point expansion."]}, "run_times": {"this_property": ["HSE06 single point with band energies (70 atoms, 12 k-points, bands at 7 k-points): 57 s on 16 vCPUs (AMD EPYC).", "r²SCAN+rVV10 single point with independent-particle optics (70 atoms, 32 k-points, 16-point k-mesh for the optics, 269 bands, k·p interpolation between the k-points): 47 s on 16 vCPUs (AMD EPYC).", "r²SCAN+rVV10 single point with independent-particle optics (70 atoms, 32 k-points, 1 k-point for the optics, 102 empty bands): 54 s on 16 vCPUs (AMD EPYC).", "Together these used 42 vCPU-minutes."]}}